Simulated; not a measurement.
{"formula": "NdTiO3", "space_group": "Pnma", "property": "phonon spectrum", "method": {"name": "harmonic phonons by finite displacements in r²SCAN+U", "program": "Our DFT code for the forces and phonopy 4.13 for the interpolation, with our own scripts for the force constants and sums", "known_error": "In our tests of r²SCAN on magnetic insulators, mostly with a U, the highest optical frequency at Γ, without any longitudinal shift, was typically 1% from the measured one and at worst 35% (17 crystals), and the entropy, which lacks the spins' part, up to 22% too low (4)."}, "notes": ["The force constants are from frozen waves at 8 distinct wavevectors, on a superlattice that is at least 10 Å across.", "The LO–TO splitting is from Born charges and ε∞ found by perturbation theory in our DFT code with PBEsol+U, on the crystal as relaxed in PBEsol+U, with a U of 4 eV on Ti, so the longitudinal modes and the highest frequency are less sure than the rest.", "The optical frequencies at Γ are without the shift of the longitudinal modes.", "The sums over the modes are given whether or not the crystal survives to each temperature, and leave out anharmonicity, thermal expansion and the spins' part.", "The sums also lack the part of the 4f electrons that are held in the core.", "An instability between the calculated wavevectors could be missed, as could a weak one to a uniform strain.", "The Debye temperature is that of a Debye spectrum with the same mean frequency, and can lie far from the usual one, which rests on the sound waves.", "The dispersion's lines are in the reciprocal axes of the conventional cell, and run from Γ up to the wave that doubles the primitive cell. A point with * is interpolated, which is least sure for the lowest branches, and can make a real mode imaginary. At ζ = 0 the longitudinal modes have their shift for that direction.", "Wavevectors q are in the reciprocal axes of the conventional cell.", "Our tests of these vibrations against measurement had no crystal with a partly filled 4f shell in the core.", "The remaining notes are on the crystal's structure and ground state.", "Nd is calculated as trivalent, with its 4f electrons held in the core, so their moment and levels are left out. Its PAW file is pslibrary's, regenerated with an added f projector that was set by agreement with VASP.", "r²SCAN+U can choose the wrong magnetic order, or give one to a crystal that really has none.", "A U can give moments to a compound with one d electron that really has none, as it does the metal SrVO₃, and VO₂, whose ions really pair."], "caution": "The crystal's structure or ground state is in some doubt; see the notes after the results.", "values": {"has_imaginary_modes": false, "highest_frequency_cm-1": 653, "optical_frequencies_at_gamma_cm-1": [96, 108, 108, 115, 123, 125, 136, 136, 161, 176, 182, 185, 196, 199, 203, 230, 240, 246, 264, 264, 271, 287, 290, 290, 299, 306, 314, 321, 324, 333, 340, 341, 343, 350, 359, 359, 362, 383, 403, 421, 427, 429, 450, 469, 470, 479, 481, 488, 492, 494, 509, 516, 522, 535, 609, 633, 649], "highest_longitudinal_frequency_at_gamma_cm-1": 653, "frequencies_at_zone_boundary_cm-1": {"q = (0, 1/2, 0)": [71, 71, 74, 74, 108, 108, 116, 116, 122, 122, 142, 142, 182, 182, 197, 197, 228, 228, 254, 254, 260, 260, 286, 286, 290, 290, 292, 292, 308, 308, 326, 326, 341, 341, 352, 352, 354, 354, 370, 370, 404, 404, 423, 423, 443, 443, 474, 474, 481, 481, 484, 484, 504, 504, 509, 509, 637, 637, 650, 650], "q = (1/2, 0, 1/2)": [75, 75, 95, 95, 103, 103, 109, 109, 116, 116, 155, 155, 180, 180, 208, 208, 220, 220, 221, 221, 243, 243, 263, 263, 279, 279, 286, 286, 299, 299, 312, 312, 337, 337, 345, 345, 381, 381, 387, 387, 392, 392, 407, 407, 427, 427, 477, 477, 494, 494, 498, 498, 518, 518, 533, 533, 596, 596, 643, 643], "q = (1/2, 0, 0)": [76, 76, 83, 83, 96, 96, 109, 109, 115, 115, 132, 132, 163, 163, 211, 211, 229, 229, 232, 232, 243, 243, 255, 255, 276, 276, 295, 295, 303, 303, 306, 306, 335, 335, 351, 351, 376, 376, 377, 377, 391, 391, 412, 412, 417, 417, 483, 483, 495, 495, 505, 505, 517, 517, 517, 517, 616, 616, 647, 647], "q = (1/2, 1/2, 0)": [76, 76, 76, 76, 100, 100, 100, 100, 131, 131, 131, 131, 212, 212, 212, 212, 234, 234, 234, 234, 265, 265, 265, 265, 289, 289, 289, 289, 317, 317, 317, 317, 331, 331, 331, 331, 372, 372, 372, 372, 379, 379, 379, 379, 451, 451, 451, 451, 495, 495, 495, 495, 512, 512, 512, 512, 642, 642, 642, 642], "q = (0, 0, 1/2)": [85, 85, 89, 89, 92, 92, 117, 117, 119, 119, 146, 146, 167, 167, 218, 218, 234, 234, 240, 240, 254, 254, 262, 262, 263, 263, 274, 274, 314, 314, 326, 326, 333, 333, 346, 346, 359, 359, 361, 361, 391, 391, 408, 408, 427, 427, 477, 477, 495, 495, 510, 510, 513, 513, 520, 520, 624, 624, 650, 650], "q = (1/2, 1/2, 1/2)": [86, 86, 86, 86, 101, 101, 101, 101, 128, 128, 128, 128, 211, 211, 211, 211, 228, 228, 228, 228, 247, 247, 247, 247, 296, 296, 296, 296, 305, 305, 305, 305, 364, 364, 364, 364, 377, 377, 377, 377, 390, 390, 390, 390, 445, 445, 445, 445, 490, 490, 490, 490, 516, 516, 516, 516, 632, 632, 632, 632], "q = (0, 1/2, 1/2)": [88, 88, 94, 94, 98, 98, 108, 108, 114, 114, 126, 126, 210, 210, 222, 222, 234, 234, 244, 244, 247, 247, 266, 266, 273, 273, 282, 282, 324, 324, 338, 338, 340, 340, 343, 343, 358, 358, 361, 361, 397, 397, 404, 404, 424, 424, 437, 437, 495, 495, 503, 503, 509, 509, 525, 525, 641, 641, 646, 646]}, "dispersion_cm-1": {"(ζ, 0, 0)": {"ζ = 0": [0, 0, 0, 96, 108, 108, 116, 123, 125, 136, 136, 161, 176, 182, 185, 196, 199, 222, 230, 240, 246, 264, 267, 271, 287, 289, 290, 304, 306, 314, 321, 324, 333, 340, 341, 343, 359, 359, 362, 383, 403, 416, 421, 427, 450, 461, 469, 470, 479, 481, 488, 492, 509, 516, 522, 535, 609, 631, 633, 649], "ζ = 1/4*": [47, 51, 77, 86, 102, 109, 112, 113, 115, 119, 135, 148, 170, 170, 198, 201, 217, 218, 226, 240, 248, 252, 255, 269, 280, 283, 289, 299, 304, 306, 321, 327, 330, 339, 346, 352, 359, 364, 369, 377, 401, 411, 412, 419, 429, 440, 474, 479, 487, 493, 495, 496, 512, 515, 520, 530, 611, 625, 640, 649], "ζ = 1/2": [76, 76, 83, 83, 96, 96, 109, 109, 115, 115, 132, 132, 163, 163, 211, 211, 229, 229, 232, 232, 243, 243, 255, 255, 276, 276, 295, 295, 303, 303, 306, 306, 335, 335, 351, 351, 376, 376, 377, 377, 391, 391, 412, 412, 417, 417, 483, 483, 495, 495, 505, 505, 517, 517, 517, 517, 616, 616, 647, 647]}, "(0, ζ, 0)": {"ζ = 0": [0, 0, 0, 96, 108, 108, 115, 123, 125, 136, 136, 161, 182, 185, 195, 199, 203, 206, 230, 240, 246, 264, 265, 271, 287, 289, 290, 299, 306, 314, 324, 332, 333, 340, 343, 345, 350, 359, 362, 383, 403, 421, 427, 429, 450, 461, 469, 470, 481, 481, 488, 492, 494, 509, 516, 535, 609, 633, 649, 653], "ζ = 1/4*": [37, 39, 65, 95, 99, 106, 115, 123, 130, 132, 133, 154, 182, 184, 195, 201, 212, 239, 243, 249, 250, 258, 261, 280, 291, 291, 294, 298, 302, 309, 319, 327, 340, 341, 342, 350, 351, 357, 363, 377, 394, 423, 426, 430, 445, 464, 470, 471, 472, 479, 488, 492, 497, 502, 512, 526, 619, 640, 647, 653], "ζ = 1/2": [71, 71, 74, 74, 108, 108, 116, 116, 122, 122, 142, 142, 182, 182, 197, 197, 228, 228, 254, 254, 260, 260, 286, 286, 290, 290, 292, 292, 308, 308, 326, 326, 341, 341, 352, 352, 354, 354, 370, 370, 404, 404, 423, 423, 443, 443, 474, 474, 481, 481, 484, 484, 504, 504, 509, 509, 637, 637, 650, 650]}, "(0, 0, ζ)": {"ζ = 0": [0, 0, 0, 96, 108, 108, 115, 123, 125, 136, 136, 161, 176, 182, 196, 199, 203, 212, 230, 240, 246, 264, 265, 271, 287, 290, 294, 299, 306, 314, 321, 331, 340, 341, 343, 349, 350, 359, 359, 362, 388, 421, 427, 429, 450, 461, 470, 479, 481, 488, 491, 492, 494, 509, 522, 535, 609, 633, 644, 649], "ζ = 1/4*": [48, 51, 87, 92, 98, 107, 116, 118, 121, 128, 128, 157, 168, 196, 211, 211, 214, 216, 217, 230, 242, 250, 269, 274, 275, 289, 292, 295, 297, 323, 324, 328, 333, 338, 345, 350, 352, 357, 363, 367, 384, 414, 418, 424, 432, 440, 450, 484, 493, 500, 500, 507, 507, 509, 519, 527, 613, 638, 641, 651], "ζ = 1/2": [85, 85, 89, 89, 92, 92, 117, 117, 119, 119, 146, 146, 167, 167, 218, 218, 234, 234, 240, 240, 254, 254, 262, 262, 263, 263, 274, 274, 314, 314, 326, 326, 333, 333, 346, 346, 359, 359, 361, 361, 391, 391, 408, 408, 427, 427, 477, 477, 495, 495, 510, 510, 513, 513, 520, 520, 624, 624, 650, 650]}}, "density_of_states": {"bin_width_cm-1": 40, "percent_of_modes": [0, 3, 11, 6, 3, 10, 9, 10, 10, 8, 7, 3, 12, 2, 0, 3, 3]}, "mean_frequency_cm-1": 321, "mean_frequency_by_element_cm-1": {"Nd": 132, "Ti": 303, "O": 389}, "debye_temperature_of_the_mean_frequency_K": 615, "widest_gap_cm-1": 61, "branch_groups": [{"branches": 56, "range_cm-1": [0, 535], "kinetic_energy_percent": {"O": 58, "Nd": 21, "Ti": 21}}, {"branches": 4, "range_cm-1": [596, 653], "kinetic_energy_percent": {"O": 93}}], "zero_point_energy_meV_per_atom": 59.6, "vibrational_free_energy_meV_per_atom": {"50 K": 59, "100 K": 58, "200 K": 48, "298 K": 31, "600 K": -59, "1000 K": -236}, "vibrational_entropy_J_per_K_mol_atoms": {"50 K": 1.3, "100 K": 4.9, "200 K": 13.3, "298 K": 20.6, "600 K": 36.0, "1000 K": 48.3}, "isochoric_heat_capacity_J_per_K_mol_atoms": {"50 K": 2.9, "100 K": 8.1, "200 K": 16.2, "298 K": 20.0, "600 K": 23.5, "1000 K": 24.4}, "isochoric_specific_heat_at_298_K_J_per_g_K": 0.417, "mean_on_site_force_constant_N_per_m": {"Nd": 197, "Ti": 291, "O": 160}, "rms_displacement_along_one_axis_at_298_K_Å": {"Nd": 0.071, "Ti": 0.061, "O": 0.081}, "rms_displacement_along_one_axis_at_0_K_Å": {"Nd": 0.033, "Ti": 0.037, "O": 0.057}, "rms_displacement_by_axis_at_298_K_Å": {"Nd": {"a": 0.07, "b": 0.071, "c": 0.072}, "Ti": {"a": 0.062, "b": 0.06, "c": 0.061}, "O": {"a": 0.082, "b": 0.081, "c": 0.08}}}, "structure": {"cell": {"a": 5.772, "b": 7.78, "c": 5.498}, "sites": [["Nd", "4c", 0.0661, 0.25, 0.4818], ["Ti", "4a", 0, 0, 0], ["O", "4c", 0.4742, 0.25, 0.6012], ["O", "8d", 0.1971, 0.5486, 0.7007]], "relaxed_in": "r²SCAN+U (U = 1.4 eV on Ti)", "starting_structure": "a calculated one from the Materials Project"}, "ground_state": {"method": "r²SCAN+U", "program": "our DFT code", "energy_above_hull_meV_per_atom": 0, "magnetic_order_without_4f_moments": "ferromagnetic"}, "notes_on_the_results": {"notes": ["The zone's boundary is listed only where a wave doubles the cell. The softest mode there has 72% of its kinetic energy on Nd, 15% on O and 13% on Ti, and moves the atoms mostly along c. Nd moves furthest.", "The forces are those of its calculated ferromagnetic order at 0 K.", "The remaining notes are on the crystal's structure and ground state.", "The lowest calculated mixture of competing phases rests on the fitted energy of Ti, with which that metal's compounds are usually off by 0.1 eV for each of its atoms, and seldom by over 0.3. Alloys and other metal-rich compounds of Ti are left out in r²SCAN+U, and one of them might lower the mixture."]}, "run_times": {"this_property": ["Our DFT code, r²SCAN+U single point, 81 runs (spin-polarised): from 30 s (20 atoms, 256 k-points) to 4.6 min (40 atoms, 128 k-points) on 16 vCPUs (AMD EPYC), summing to 4.3 h.", "Our DFT code, PBEsol+U single point, 5 runs (20 atoms, spin-polarised): from 12 s (24 k-points, light settings) to 63 s (160 k-points) on 4 vCPUs (AMD EPYC), summing to 2.0 min.", "Our DFT code, PBEsol+U search for the lowest filling of the orbitals, 2 runs (20 atoms, 18 k-points, spin-polarised, light settings): 18 to 74 s each on 4 vCPUs (AMD EPYC).", "Our DFT code, PBEsol+U relaxation (20 atoms, 36 k-points, spin-polarised, 7 steps): 43 s on 16 vCPUs (AMD EPYC).", "Our DFT code, PBEsol+U single point with band energies, 2 runs (20 atoms, 160 k-points, spin-polarised): 21 s (bands at 34 k-points) and 22 s (bands at 71 k-points) on 16 vCPUs (AMD EPYC).", "Our DFT code, PBEsol+U DFPT permittivity and Born charges with their ground state (20 atoms, 72 k-points, 288-point k-mesh for the field's response in a reduced basis, spin-polarised): 3.5 min on 16 vCPUs (AMD EPYC).", "phonopy, phonon spectrum and thermal properties from given force constants (20 atoms): 5 s on 4 vCPUs (AMD EPYC).", "phonopy, phonon density of states from given force constants (20 atoms): 3 s on 4 vCPUs (AMD EPYC).", "phonopy, phonon dispersion from given force constants (20 atoms): 2 s on 4 vCPUs (AMD EPYC).", "Together these used 70 vCPU-hours."]}}